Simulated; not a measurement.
{"formula": "LaMnGaO5", "space_group": "Pbam", "property": "orbital make-up of the electronic states", "method": {"name": "r²SCAN+U (U = 1.7 eV on Mn), with Löwdin's projections of the states", "program": "our DFT code", "known_error": "In our tests on eleven compounds of Cr to Ni, VASP's U, which acts on other orbitals than our DFT code's, gave the d states 1 to 9 points more of the valence edge, in one made the lowest empty state another band's, and moved the d states' centre up by up to 0.4 eV and the anion's p down by up to 0.6 in the five where those were compared, while another choice of orbitals often changes a share by 10 to 60% of itself."}, "notes": ["Our DFT code projects the states on free atoms' orbitals, made orthogonal by Löwdin's method, and our own script averages over energy, so counts and shares are approximate.", "A shell's centre is the mean energy of the middle 80% of its filled states, over all its element's atoms, and its marks are the means around their 10% and 90% points. Its count includes its share of the bonds, so a formally empty shell has one too.", "What a shell has below the lowest energy that is counted, as in the 2s bands of N, O and F, is left out, so its count can be short.", "Energies are from the valence-band top, and states are counted down to −12 eV, or −17 for Ga 4s. A shell may have gaps between its marks, so its centre is a mean and needn't be a level. Weight in a distant band can pull a mark far out, and the centre too.", "The U lowers the filled states of the shell that it acts on and raises the empty ones, so these figures depend on its size.", "The shares of the highest filled and the lowest empty state are means over any states that are degenerate with them. Those within 0.3 eV can differ, since a flatter band nearby can outweigh that state.", "The rest of the states lies in shells that aren't named, such as most elements' outer s, or in no orbital, as between the atoms. Most metals' empty p shells aren't projected on, so their neighbours' counts and shares take in part of that weight.", "The d shell of La is wide enough to take in part of the neighbours' states, so its weight in the filled states can be too high.", "The f shell of La is empty in the free atom, so its count is mixed in from other states, and its weight in the filled states depends much on the projection.", "The remaining notes are on the crystal's structure and ground state.", "In our tests on oxides, the gap in r²SCAN with a U missed measured ones by 0.5 eV on average, and was about as often too wide as too narrow.", "r²SCAN+U can choose the wrong magnetic order, or give one to a crystal that really has none."], "values": {"filled_shells": {"La 5d": {"electrons_per_atom": 1.1, "centre_eV": -2.56, "lower_mark_eV": -4.9, "upper_mark_eV": -0.8}, "La 4f": {"electrons_per_atom": 0.2, "centre_eV": -1.67, "lower_mark_eV": -4.1, "upper_mark_eV": -0.3}, "Mn 3d": {"electrons_per_atom": 4.8, "centre_eV": -3.81, "lower_mark_eV": -5.6, "upper_mark_eV": -1.2}, "Ga 4s": {"electrons_per_atom": 0.5, "centre_eV": -5.47, "lower_mark_eV": -6.5, "upper_mark_eV": -3.2}, "Ga 4p": {"electrons_per_atom": 0.7, "centre_eV": -3.32, "lower_mark_eV": -4.9, "upper_mark_eV": -1.6}, "O 2p": {"electrons_per_atom": 4.9, "centre_eV": -2.25, "lower_mark_eV": -4.9, "upper_mark_eV": -0.4}}, "shares_within_0.3_eV_of_the_valence_band_top_percent": {"O 2p": 89, "Mn 3d": 5, "La 4f": 1, "La 5d": 1, "the rest": 3}, "shares_within_0.3_eV_of_the_conduction_band_bottom_percent": {"Mn 3d": 53, "O 2p": 35, "La 5d": 2, "Ga 4p": 1, "Ga 4s": 1, "La 4f": 1, "the rest": 8}, "shares_of_the_highest_filled_state_percent": {"O 2p": 92, "Mn 3d": 3, "La 4f": 1, "the rest": 4}, "shares_of_the_lowest_empty_state_percent": {"Mn 3d": 54, "O 2p": 32, "Ga 4p": 3, "Ga 4s": 1, "La 5d": 1, "the rest": 9}}, "structure": {"cell": {"a": 7.64, "b": 8.685, "c": 5.731}, "sites": [["La", "4g", 0.1416, 0.3288, 0], ["Mn", "4e", 0, 0, 0.2572], ["Ga", "4h", 0.1092, 0.6426, 0.5], ["O", "4f", 0, 0.5, 0.2805], ["O", "4g", 0.1503, 0.0504, 0], ["O", "4h", 0.1551, 0.065, 0.5], ["O", "8i", 0.0955, 0.7957, 0.2545]], "relaxed_in": "r²SCAN+U (U = 1.7 eV on Mn)", "starting_structure": "a guess, made by putting other elements into another crystal's structure, and relaxing or resizing it with learned potentials"}, "ground_state": {"method": "r²SCAN+U", "program": "our DFT code", "energy_above_hull_meV_per_atom": 0, "magnetic_order": "antiferromagnetic"}, "run_times": {"this_property": ["Our DFT code, r²SCAN+U single point with density of states (64 atoms, 36 k-points, 280-point k-mesh for the density of states, spin-polarised): 8.2 min on 16 vCPUs (AMD EPYC)."]}}